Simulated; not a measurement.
{"property": "local vibrational modes of a defect", "host": "germanium", "formula": "Ge", "defect": "a vacancy of Ge paired with an interstitial F", "symbol": "v_Ge–F_i", "charge": "+1", "space_group_of_the_host": "Fd-3m", "series": ["Local modes of an interstitial F paired with another defect, in germanium", "Local modes of v_Ge–F_i in germanium, by charge", "Local modes of v_Ge–F_i(+1) across hosts"], "method": "Every value is calculated by DFT, and not measured, in the plane-wave PAW program VASP 6.6.1, and is in the meta-GGA r²SCAN unless it's under another method's name. The cell has 64 sites, on the measured lattice (at 298 K, doi:10.1107/S0021889875010965), with a shifted 2×2×2 k-mesh, a cutoff of 500 eV and the PAW files F_GW_new and Ge_d. Its charge has a uniform background, and its forces no correction for that. Each run began with a rough one in PBEsol, from neutral atoms, whose mismatch in charge can set off a BRMIX warning there. The form and spin that it starts from were the lowest at this charge in HSE06, in a search of many sites, shapes and spins in our DFT code, on an earlier build, in which this charge is stable for some Fermi levels. That leaves out states whose carrier spreads into the host's bands. Such a search misses a lower form in about 4% of cases. r²SCAN relaxed that start, and moved the light atom (F#1) by ±0.02 Å along three axes. The other force constants began as the perfect supercell's in r²SCAN, with guessed springs for new bonds. Those that a local mode needs were then calculated, by further moves along it, until at least 95% of it lay along calculated moves. That analysis is by our own code. To compare methods, the GGAs PBEsol and RPBE were each set to relax the defect in that cell, and to move it there along the highest of those modes, up to three (only the highest of a degenerate set), allowing for a small change in their shape. All keep that one lattice. Each method's own would change its values. There is no dispersion term, spin–orbit coupling, temperature or zero-point expansion of the lattice.", "lab_check": "For modes of heavier atoms, r²SCAN passed a check against 45 measured lines in semiconductors, with none in an oxide. It found no mode for one. Its harmonic values of the rest were 2.0% off on average and 9% at worst, and its changes between defects in one host were 8% off, with the right sign in 269 of the 270 that were over 3%. HSE06 was about 2% off, and PBEsol and RPBE 3 to 4% too low. Over both H and heavier atoms, 45 isotope shifts were 4.6% off. Most of the measured lines were read in abstracts, reviews and tables, and no mode in a gap of the host's bands was among them.", "known_error": "No larger cell was tried in this host. In silicon, a cell of this size with this k-mesh mostly gave wavenumbers up to 3% lower than one of 216 sites, and another structure for H beside Pt or Ag. Harder PAW files at 950 eV changed 115 defects' modes by 0.5% on average and 7% at most. Moving every atom changed three defects' by at most 0.2%. A mode near a band's edge can count as local in one cell and not in another, and one can be missed if it's weakly localised, above all in a gap, or if it lies mostly on a displaced neighbour. Under 1,000 cm⁻¹ HSE06's values, which come from its forces, are now and then rough. ", "definitions": "A local mode here lies outside the perfect crystal's phonon bands (over 1% above their top, or in a gap and 2.5% clear of them), and has at least 30% of its kinetic energy on the light atoms and their neighbours. The defect's other atoms may have modes of their own, which are given apart, and only where they were calculated and lie over 2% above the bands. The point group is that of the atoms within about 3 Å of the defect, to 0.05 Å. Modes that it makes degenerate are given as one, at their mean, since the cell's shape and its k-points can split them, and can lower the point group too. Wavenumbers are harmonic unless they're called anharmonic, and are for each element's commonest isotope. Whether a mode shows in infrared absorption or Raman scattering isn't calculated. A light atom's force constants and own wavenumbers are with every other atom held, along its three principal axes, and aren't lines of a spectrum. Its quartiles are those of the wavenumbers among which its kinetic energy along that axis is shared once all atoms move. Inside the host's bands these are rough, since they rest mostly on the perfect crystal's force constants, and are no sharp lines. A small v is a vacancy.", "notes": ["In the search this charge was stable over less than 0.15 eV of Fermi levels in HSE06 and not stable in r²SCAN, so it may not occur in equilibrium.", "In r²SCAN an empty level lies only 0.10 eV above a filled one of the same spin, which can soften its modes too much.", "A light atom's bond is 1.6% off that of the search, whose cell had 216 sites, so this cell may be too small for it.", "In a cell of 64 sites with one k-point the highest compared wavenumber moved by +9%, so the methods aren't compared there, and HSE06 wasn't run.", "Its values may then still depend on the cell's size and the k-points.", "PBEsol has no values, as its electrons didn't keep one state with a gap.", "RPBE has no values, as its electrons didn't keep one state with a gap."], "structure_in_r²SCAN": {"shape": "One F lies between the sites, with 1 Ge at 1.83 Å. A 4-fold site of Ge is empty, 1.14 Å from the F.", "point_group": "Cs", "atoms_Å": {"F#1": "0.000 0.000 0.000", "Ge#2": "1.203 0.610 -1.234"}, "largest_force_left_eV/Å": 0.006}, "electrons_in_r²SCAN": {"net_spin_μB": 0, "least_gap_within_one_spin_at_the_k_point_eV": 0.1, "energies_of_other_net_spins_above_it_unrelaxed_eV": {"2 μB": 0.3}}, "top_of_the_host's_phonon_bands_in_r²SCAN": "297 cm⁻¹, from the force constants of a perfect cell of 216 sites.", "local_modes": [{"r²SCAN_wavenumber_cm⁻¹": 488, "degeneracy": 1, "lies": "65% above the host's phonon bands", "motion": "It mainly stretches Ge#2–F#1.", "shares_of_its_kinetic_energy": {"F#1": 0.78, "Ge#2": 0.22}, "moves_for_a_longest_of_1": {"F#1": "-0.64 -0.40 0.66", "Ge#2": "0.18 0.09 -0.18"}, "changes_of_bonds_with_those_moves": {"F#1–Ge#2": 1.27}, "direction_of_F#1's_move": "12° from a ⟨111⟩ direction"}], "light_atoms_in_r²SCAN": [{"atom": "F#1", "neighbours_Å": {"Ge#2": 1.828}, "principal_axes": [{"axis": "-0.64 -0.41 0.65", "force_constant_eV/Å²": 13.2, "own_wavenumber_cm⁻¹": 435, "quartiles_cm⁻¹": [490, 490, 490]}, {"axis": "-0.25 0.91 0.33", "force_constant_eV/Å²": 1.13, "own_wavenumber_cm⁻¹": 127, "quartiles_cm⁻¹": [90, 130, 140]}, {"axis": "-0.73 0.05 -0.68", "force_constant_eV/Å²": 0.86, "own_wavenumber_cm⁻¹": 111, "quartiles_cm⁻¹": [70, 110, 120]}]}], "bonds_by_method_Å": {"F#1–Ge#2": {"r²SCAN": 1.828}}, "host_crystal": {"primitive_cell_Å": ["0.0000 2.8289 -2.8289", "-2.8285 -2.8288 0.0000", "0.0000 2.8289 2.8289"], "supercell_matrices": {"64 sites": [[2, 4, 2], [2, 0, 2], [2, 0, -2]]}}, "run_times": ["r²SCAN relaxation, force constants and local modes, in VASP, in the small cell, on a 2×2×2 k-mesh (64 atoms): 5,249 s on 32 vCPUs (Intel Xeon).", "r²SCAN relaxation and displacements, in VASP, in the small cell (64 atoms): 1,744 s on 16 vCPUs (AMD EPYC).", "PBEsol relaxation and displacements, in VASP, in the small cell, on a 2×2×2 k-mesh (64 atoms): 1,424 s on 32 vCPUs (Intel Xeon).", "RPBE relaxation and displacements, in VASP, in the small cell, on a 2×2×2 k-mesh (64 atoms): 1,388 s on 32 vCPUs (AMD EPYC).", "r²SCAN single point at another spin, in VASP, in the small cell, on a 2×2×2 k-mesh (64 atoms): 474 s on 32 vCPUs (Intel Xeon)."]}